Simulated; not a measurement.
{"formula": "SrPuO2Cl", "space_group": "P2_1/m", "property": "relaxed structure and formation energy", "method": {"name": "r²SCAN", "program": "dft", "known_error": "On compounds of Pa to Cm in our tests, with or without rVV10, it missed over 50 measured formation enthalpies by 0.07 to 0.08 eV per atom and 147 volumes by 2.2% on average."}, "notes": ["The values with spin–orbit coupling rest on a further run, with no atom moved and the spins started along c. All the others leave it out. With Pa to Cm we haven't tested the coupling's effect on the formation energy against measurement, and it can differ much between functionals and between programs.", "The hull is built from a list of measured and predicted phases of these elements, in the same method. Most of those were relaxed by a learned potential and then loosely by DFT, which in a few left the potential's cell as it was.", "In our tests the cohesive energies of Th to Cm missed by up to 1 eV per atom.", "The density takes Pu's mass number as 244.", "A label such as O1 counts that element's sites, in the structure's order.", "Our list of phases has no other structure of this formula, so none was compared.", "A partly filled 5f shell has several states in r²SCAN, and a calculation can end in one that is up to 0.1 eV per atom above the lowest, with another gap and another ranking of the magnetic orders.", "The moments on plutonium are the spins alone, without the orbital moment, which opposes the spin and is usually as large or larger. The real moments on plutonium, and their order, may be quite different, or they may vanish. With five 5f electrons plutonium's real moment is about 1 μB at most, and with six it is zero, so a larger spin here doesn't mean a larger real moment.", "Plutonium has no stable isotope, so this crystal is radioactive.", "Its two gaps alone don't show whether spin–orbit coupling has inverted the bands.", "With spin–orbit coupling a gap in r²SCAN is usually too narrow, unless the bands are inverted, so it needn't be nearer the real one than the gap without.", "r²SCAN can choose the wrong magnetic order, or give one to a crystal that really has none."], "caution": "Some of these results are doubtful; see the notes after them.", "values": {"formation_energy_eV_per_atom": -3.099, "energy_above_hull_meV_per_atom": 89, "cohesive_energy_eV_per_atom": 5.5, "band_gap_eV": 0.63, "gap_is_direct": true, "least_direct_gap_eV": 0.63, "density_g_per_cm3": 6.1, "volume_Å3_per_atom": 21.72, "magnetic_order": "ferromagnetic", "kind_of_order_is_decided_in_this_method": false, "net_moment_μB_per_formula_unit": 5.0, "formation_energy_with_spin_orbit_eV_per_atom": -3.081, "band_gap_with_spin_orbit_eV": 0.43, "dimensions_of_bonding": 3, "is_polar": false, "nearest_neighbours_Å": {"Pu–O": 2.14, "Sr–O": 2.41, "Pu–Cl": 3.02}, "neighbours": {"Sr": "4 O (2 at 2.41, 1 at 2.43 and 1 at 2.57 Å) and 3 Cl (1 at 3.10 and 2 at 3.36 Å)", "Pu": "4 O (1 at 2.14 and 3 at 2.29 Å) and 3 Cl (1 at 3.02 and 2 at 3.56 Å)", "O1": "3 Pu at 2.29 Å and 1 Sr at 2.57 Å", "O2": "1 Pu at 2.14 Å and 3 Sr (2 at 2.41 and 1 at 2.43 Å)", "Cl": "3 Pu (1 at 3.02 and 2 at 3.56 Å) and 3 Sr (1 at 3.10 and 2 at 3.36 Å)"}, "shortest_distances_of_other_pairs_Å": {"Pu–Pu": 3.64, "Sr–Sr": 3.66, "Sr–Pu": 3.68}, "lowest_mixture_of_other_formulas": [{"formula": "Pu2O3", "space_group": "Ia-3", "share_of_atoms": 0.5, "formation_energy_eV_per_atom": -3.435, "structure_is_from": "the Materials Project"}, {"formula": "Sr4OCl6", "space_group": "P6_3mc", "share_of_atoms": 0.367, "formation_energy_eV_per_atom": -2.928, "structure_is_from": "the Materials Project"}, {"formula": "SrO", "space_group": "Fm-3m", "share_of_atoms": 0.133, "formation_energy_eV_per_atom": -2.976, "structure_is_from": "the Materials Project"}], "energy_above_that_mixture_meV_per_atom": 89}, "structure": {"cell": {"a": 6.753, "b": 4.294, "c": 7.917, "beta": 108.9}, "sites": [["Sr", "2e", 0.1748, 0.25, 0.4254], ["Pu", "2e", 0.1713, 0.25, 0.9239], ["O", "2e", 0.9533, 0.25, 0.0925], ["O", "2e", 0.9932, 0.25, 0.6453], ["Cl", "2e", 0.5373, 0.25, 0.2655]], "relaxed_in": "r²SCAN", "before_relaxation": {"source": "a calculated one from the Open Quantum Materials Database", "space_group": "P2_1/m", "cell": {"a": 6.672, "b": 4.337, "c": 7.963, "beta": 108.77}, "sites": [["Sr", "2e", 0.1725, 0.25, 0.4236], ["Pu", "2e", 0.1744, 0.25, 0.9245], ["O", "2e", 0.9503, 0.25, 0.0899], ["O", "2e", 0.9924, 0.25, 0.6427], ["Cl", "2e", 0.5382, 0.25, 0.2666]]}}, "notes_on_the_results": {"notes": ["DFT reaches this structure both by itself and after a learned potential has taken the relaxation's first steps. No distortion of lower symmetry was looked for, except any that an order of spins or orbitals brings, so the crystal may be unstable against one.", "The lowest orders that were compared lie within 1 meV per magnetic atom of each other, so in this method the crystal would order only below about 10 K, if at all, unless other pairs of spins couple more strongly.", "Through its 4 O and 3 Cl, Sr shares a face with 1 Pu, edges with 6 Sr and 3 Pu, and corners with 6 Pu. Through its 4 O and 3 Cl, Pu shares a face with 1 Sr, edges with 3 Sr and 6 Pu, and corners with 6 Sr.", "The formation energy is relative to fcc Sr (ferromagnetic in r²SCAN, unlike the real metal; the moments lower that metal by about 8 meV per Sr atom), distorted δ-Pu (not its usual form, antiferromagnetic in r²SCAN, unlike the real metal), O₂ molecules and Cl₂ molecules.", "The magnetic order is undecided, since the lowest states are too close to rank with confidence.", "The band gap is direct, at the zone-boundary point k = (0.5, 0, −0.5). Both edges of the gap belong to the majority spin. The conduction bands are as low at the zone-boundary point k = (0.5, 0, 0), to within 0.01 eV. r²SCAN puts the filled 5f levels of plutonium too high and the empty ones too low, so the real gap may be much wider than r²SCAN's, as it was by 1.5 to 2 eV in our tests of three dioxides. Here k is in the reciprocal axes of the conventional cell."]}, "run_times": {"relaxation_and_ground_state": ["The learned potential PET-OMat, first guess at the structure, which DFT may not use (10 atoms): 14 s on 4 vCPUs (AMD EPYC).", "r²SCAN single point, 10 runs (10 atoms, spin-polarised): from 42 s (60 k-points, light settings) to 62 s (54 k-points, light settings) on 4 vCPUs (Intel Xeon), summing to 8.4 min.", "r²SCAN single point, 15 runs (spin-polarised): from 15 s (20 atoms, 30 k-points, light settings) to 2.4 min (40 atoms, 18 k-points, light settings) on 16 vCPUs (Intel Xeon), summing to 12 min.", "r²SCAN relaxation, 3 runs (10 atoms, spin-polarised): from 40 s (50 k-points, 5 steps) to 3.8 min (96 k-points, 12 steps) on 16 vCPUs (Intel Xeon), summing to 5.2 min.", "r²SCAN single point with band energies, 2 runs (10 atoms, 240 k-points, spin-polarised): 44 s (bands at 43 k-points) and 2.1 min (bands at 184 k-points) on 16 vCPUs (Intel Xeon).", "r²SCAN single point with band energies (10 atoms, 54 k-points, bands at 18 k-points, spin-polarised): 64 s on 4 vCPUs (Intel Xeon).", "r²SCAN+SOC single point with band energies, 2 runs (10 atoms, 54 k-points): 2.4 min (bands at 18 k-points) and 6.6 min (with a search for the band edges over many further k-points) on 16 vCPUs (Intel Xeon).", "Together these used 8.5 vCPU-hours."]}}